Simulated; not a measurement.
{"formula": "MnVTe4", "space_group": "P2/m", "property": "electric field gradients and quadrupole couplings", "method": {"name": "r²SCAN+rVV10", "program": "dft", "known_error": "In our tests on 74 crystals, none a known magnet or with a U, 83 quadrupole couplings lay typically 10% from the measured ones, but small ones can be far off, and in four salts with nearly degenerate d orbitals Fe's Mössbauer splittings were mostly 1.6 to 3 times too large."}, "notes": ["The gradients are for atoms at rest. Vzz is the tensor's principal value of largest size. A coupling is the size of eQVzz/h, for the isotope's tabulated quadrupole moment Q (Stone, IAEA, INDC(NDS)-0833, 2021). A site's number counts its element's sites in the structure's order.", "Spin–orbit coupling is left out, which can move the gradients at and beside Te. In our tests it moved some heavy elements' by next to nothing, and Bi's in Bi₂Se₃ by over half.", "The gradients are those of the magnetic state, whose order, uneven filling of the orbitals or slight distortion can give a site a gradient or an asymmetry that the structure's symmetry forbids. Where it makes a site's atoms differ, the largest is given. An NQR line leaves out the hyperfine field of that order, which would split it.", "The remaining notes are on the crystal's structure and ground state.", "r²SCAN+rVV10 can give a metal moments that are too large, or that the real one lacks, and can choose the wrong order."], "caution": "Some of these results are doubtful; see the notes after them.", "values": {"sites": {"Mn": {"Vzz_1e21_V_per_m2": 1.58, "asymmetry": 0.24, "isotope": "55Mn", "quadrupole_coupling_size_MHz": 12.6, "highest_NQR_line_MHz": 3.75}, "V": {"Vzz_1e21_V_per_m2": -4.25, "asymmetry": 0.87, "Vzz_axis": "towards a neighbouring Te", "isotope": "51V", "quadrupole_coupling_size_MHz": 5.35, "highest_NQR_line_MHz": 1.05}, "Te1": {"Vzz_1e21_V_per_m2": 17.4, "asymmetry": 0.66}, "Te2": {"Vzz_1e21_V_per_m2": -18.5, "asymmetry": 0.21}}}, "structure": {"cell": {"a": 6.236, "b": 3.75, "c": 6.739, "beta": 91.16}, "sites": [["Mn", "1a", 0, 0, 0], ["V", "1f", 0, 0.5, 0.5], ["Te", "2m", 0.2564, 0, 0.3348], ["Te", "2n", 0.2478, 0.5, 0.8369]], "relaxed_in": "r²SCAN+rVV10", "starting_structure": "a calculated one from the Alexandria database"}, "ground_state": {"method": "r²SCAN+rVV10", "program": "dft", "energy_above_hull_meV_per_atom": 40, "magnetic_order": "ferromagnetic"}, "notes_on_the_results": {"notes": ["By Löwdin's projections, V's d orbitals hold 3.86 electrons, and dxy + dx²−y² − (dxz + dyz)/2 − dz² is −0.26, with z along the axis of Vzz. These counts move charge from anions to cations, so they compare only between sites with like neighbours, and to about 0.03 electron. A positive imbalance makes Vzz more positive, but uneven p orbitals, which aren't counted, often outweigh it.", "At Mn, Te1 and Te2, a coarser mesh of k-points may change the gradient by up to a quarter, or by 0.04 × 10²¹ V/m² where it is small.", "Where the asymmetry is near 1, Vzz's sign and axis say little."]}, "run_times": {"this_property": ["r²SCAN+rVV10 single point with electric field gradients, 2 runs (6 atoms, spin-polarised): 40 s (1,176 k-points) and 2.0 min (2,496 k-points) on 16 vCPUs (AMD EPYC).", "r²SCAN+rVV10 single point (6 atoms, 560 k-points, spin-polarised): 41 s on 16 vCPUs (AMD EPYC).", "Together these used 54 vCPU-minutes."]}}